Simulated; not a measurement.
{"formula": "Ca5In2As6", "space_group": "Pbam", "property": "electric field gradients and quadrupole couplings", "method": {"name": "r²SCAN+rVV10", "program": "dft", "known_error": "In our tests on 74 crystals, 83 quadrupole couplings of various elements lay typically 10% from the measured ones, and within 25% four times in five, though small ones can be far off."}, "notes": ["The gradients are for atoms at rest. Vzz is the tensor's principal value of largest size. A coupling is the size of eQVzz/h, for the isotope's tabulated quadrupole moment Q (Stone, IAEA, INDC(NDS)-0833, 2021). A site's number counts its element's sites in the structure's order.", "Spin–orbit coupling is left out, which can move the gradients at and beside In. In our tests it moved some heavy elements' by next to nothing, and Bi's in Bi₂Se₃ by over half."], "caution": "The crystal's structure or ground state is in some doubt; see the notes after the results.", "structure": {"cell": {"a": 11.412, "b": 13.36, "c": 4.266}, "sites": [["Ca", "2a", 0, 0, 0], ["Ca", "4g", 0.0891, 0.2506, 0], ["Ca", "4g", 0.1789, 0.5122, 0], ["In", "4h", 0.1656, 0.7155, 0.5], ["As", "4g", 0.1614, 0.8287, 0], ["As", "4h", 0.0303, 0.41, 0.5], ["As", "4h", 0.1506, 0.0967, 0.5]], "relaxed_in": "r²SCAN+rVV10", "starting_structure": "a calculated one from the Alexandria database"}, "values": {"sites": {"Ca1": {"Vzz_1e21_V_per_m2": 1.25, "asymmetry": 0.76, "isotope": "43Ca", "quadrupole_coupling_size_MHz": 1.24, "highest_NQR_line_MHz": 0.248}, "Ca2": {"Vzz_1e21_V_per_m2": -1.02, "asymmetry": 0.34, "isotope": "43Ca", "quadrupole_coupling_size_MHz": 1.01, "highest_NQR_line_MHz": 0.213}, "Ca3": {"Vzz_1e21_V_per_m2": 1.59, "asymmetry": 0.39, "isotope": "43Ca", "quadrupole_coupling_size_MHz": 1.57, "highest_NQR_line_MHz": 0.332}, "In": {"Vzz_1e21_V_per_m2": 9.21, "asymmetry": 0.24, "isotope": "115In", "quadrupole_coupling_size_MHz": 172, "highest_NQR_line_MHz": 28.5}, "As1": {"Vzz_1e21_V_per_m2": -17.1, "asymmetry": 0.54, "Vzz_axis": "at 85° to its shortest bond (to In)", "isotope": "75As", "quadrupole_coupling_size_MHz": 128, "highest_NQR_line_MHz": 67.2}, "As2": {"Vzz_1e21_V_per_m2": 26.7, "asymmetry": 0.71, "Vzz_axis": "towards a neighbouring As", "isotope": "75As", "quadrupole_coupling_size_MHz": 201, "highest_NQR_line_MHz": 109}, "As3": {"Vzz_1e21_V_per_m2": 13.7, "asymmetry": 0.3, "Vzz_axis": "towards a neighbouring In", "isotope": "75As", "quadrupole_coupling_size_MHz": 103, "highest_NQR_line_MHz": 52.1}}}, "ground_state": {"method": "r²SCAN+rVV10", "program": "dft", "energy_above_hull_meV_per_atom": 0, "magnetic_order": "none"}, "notes_on_the_results": {"notes": ["By Löwdin's projections, As1's p orbital along the axis of Vzz holds 1.51 electrons, and the two across it 1.22 each on average; As2's p orbital along the axis of Vzz holds 0.98 electrons, and the two across it 1.43 each on average; As3's p orbital along the axis of Vzz holds 1.22 electrons, and the two across it 1.46 each on average. These counts move charge from anions to cations, so they compare only between sites with like neighbours, and to about 0.03 electron. In our tests such counts followed large changes of a gradient, but not always those of about 10%.", "The remaining notes are on the crystal's structure and ground state.", "At its size, the gap in r²SCAN+rVV10 is typically 20 to 40% too narrow, by our tests, and can be under half the real one."]}, "run_times": {"this_property": ["r²SCAN+rVV10 single point with electric field gradients (26 atoms, 72 k-points): 19 s on 16 vCPUs (AMD EPYC).", "r²SCAN+rVV10 single point (26 atoms, 72 k-points): 35 s on 16 vCPUs (AMD EPYC).", "Together these used 14 vCPU-minutes."]}}